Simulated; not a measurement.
{"formula": "TmAgTe2", "space_group": "P-42_1m", "property": "Seebeck coefficient against doping and temperature", "of": {"carriers": "electrons"}, "method": {"name": "Boltzmann equation at a constant relaxation time, on r²SCAN's bands with spin–orbit coupling and without rVV10", "program": "VASP 6.6.1 and BoltzTraP2 26.3.1", "known_error": "In our only tests with gaps over 1 eV in r²SCAN, on three oxides and TiCoSb, whose gaps reach 2.2 eV, it fell short of all 14 measured coefficients, typically by a third."}, "notes": ["The bands are VASP's, with its own PAW files, since our DFT code can't give spin–orbit coupling with the PAW files that we made to hold 4f in the core. So their gap without the coupling can differ from the ground state's.", "BoltzTraP2 interpolated the bands from 180 k-points that symmetry leaves distinct, and misses further points near the edges by about 2 meV.", "Each mass is that of one parabolic band with as many electrons and the same conductivity or Seebeck coefficient. Those are of the electrons alone, and count the undoped crystal's own among them.", "The values without an axis are for grains of all orientations side by side.", "While one sign of carrier conducts, the coefficient depends on how the relaxation time changes with energy, and not on its length. The second set of values has scattering in proportion to the density of states, which in doped crystals missed measurements by more, nearly always falling short, and sometimes had the wrong sign.", "Doping only moves the Fermi level in the static crystal's bands, which is crude at 10²¹ per cm³. Phonon drag and polarons are left out, and whether the crystal can be so doped or so heated isn't calculated.", "The remaining notes are on the crystal's structure and ground state.", "Tm is calculated as trivalent, with its 4f electrons held in the core, so their moment and levels are left out. Its PAW file is pslibrary's, regenerated with an added f projector that was set by agreement with VASP.", "Tm's empty 4f level may really lie below the conduction band, and narrow the gap.", "r²SCAN+rVV10 puts Cu's and Ag's filled d levels too high, so such a compound's gap is typically 0.6 to 1.1 eV too narrow, and can close.", "The ground state's values with spin–orbit coupling are our DFT code's without it, plus the changes that VASP finds in r²SCAN, since our DFT code can't add it with our PAW files that hold 4f electrons in the core."], "caution": "Some of these results are doubtful; see the notes after them.", "structure": {"cell": {"a": 7.041, "c": 4.57}, "sites": [["Ag", "2a", 0, 0, 0], ["Tm", "2c", 0, 0.5, 0.1973], ["Te", "4e", 0.2023, 0.7023, 0.7096]], "relaxed_in": "r²SCAN+rVV10", "starting_structure": "a calculated one from the Materials Project"}, "values": {"net_doping_per_cm3": [1e+18, 1e+19, 1e+20, 1e+21], "seebeck_coefficient_microvolt_per_K": {"300 K": [-493, -301, -139, -45], "600 K": [-607, -410, -224, -91], "900 K": [-623, -475, -284, -128]}, "seebeck_coefficient_with_scattering_by_density_of_states_microvolt_per_K": {"300 K": [-395, -208, -91, 1], "600 K": [-530, -336, -166, -24], "900 K": [-497, -398, -212, -51]}, "seebeck_coefficient_by_axis_microvolt_per_K": {"a": {"300 K": [-490, -298, -139, -54], "600 K": [-607, -410, -225, -104], "900 K": [-590, -482, -292, -144]}, "c": {"300 K": [-494, -302, -139, -41], "600 K": [-607, -410, -223, -83], "900 K": [-643, -471, -279, -118]}}, "conductivity_over_relaxation_time_1e18_per_ohm_m_s": {"300 K": [0.053, 0.51, 4.3, 42], "600 K": [0.044, 0.44, 4.2, 41], "900 K": [0.044, 0.42, 4.1, 39]}, "conductivity_over_relaxation_time_by_axis_1e18_per_ohm_m_s": {"a": {"300 K": [0.029, 0.28, 2.3, 23], "600 K": [0.024, 0.23, 2.3, 23], "900 K": [0.025, 0.23, 2.3, 23]}, "c": {"300 K": [0.1, 0.98, 8.3, 80], "600 K": [0.085, 0.84, 8.1, 77], "900 K": [0.083, 0.8, 7.9, 72]}}, "undoped_seebeck_coefficient_microvolt_per_K": {"600 K": 141, "900 K": 67}, "undoped_seebeck_coefficient_with_scattering_by_density_of_states_microvolt_per_K": {"600 K": 528, "900 K": 306}, "undoped_seebeck_coefficient_by_axis_microvolt_per_K": {"a": {"600 K": 454, "900 K": 296}, "c": {"600 K": -245, "900 K": -204}}, "undoped_conductivity_over_relaxation_time_1e18_per_ohm_m_s": {"600 K": 0.00029, "900 K": 0.015}, "undoped_conductivity_over_relaxation_time_by_axis_1e18_per_ohm_m_s": {"a": {"600 K": 0.00024, "900 K": 0.012}, "c": {"600 K": 0.00039, "900 K": 0.021}}, "undoped_carriers_of_each_sign_per_cm3": {"600 K": 2700000000000000.0, "900 K": 1.6e+17}, "fermi_level_above_the_conduction_band_bottom_eV": {"300 K": [-0.08, -0.02, 0.06, 0.3], "600 K": [-0.23, -0.1, 0.03, 0.28], "900 K": [-0.39, -0.22, -0.03, 0.25]}, "conductivity_mass_in_electron_masses": {"300 K": [0.54, 0.55, 0.65, 0.67], "600 K": [0.64, 0.64, 0.67, 0.69], "900 K": [0.67, 0.67, 0.68, 0.72]}, "seebeck_mass_in_electron_masses": {"300 K": [0.99, 1.0, 1.2, 1.5], "600 K": [1.2, 1.2, 1.3, 1.6], "900 K": [1.3, 1.3, 1.4, 1.6]}, "highest_power_factor_over_relaxation_time_1e10_W_per_m_K2_s": {"300 K": 8.6, "600 K": 34, "900 K": 65}, "doping_at_that_power_factor_per_cm3": {"300 K": 1e+21, "600 K": 1e+21, "900 K": 1e+21}, "seebeck_coefficient_at_that_power_factor_microvolt_per_K": {"300 K": -45, "600 K": -91, "900 K": -128}, "with_a_coefficient_of_at_least_100_microvolt_per_K": {"highest_power_factor_over_relaxation_time_1e10_W_per_m_K2_s": {"300 K": 8.4, "600 K": 31}, "doping_at_that_power_factor_per_cm3": {"300 K": 2e+20, "600 K": 7e+20}, "seebeck_coefficient_at_that_power_factor_microvolt_per_K": {"300 K": -102, "600 K": -101}}, "gap_of_these_bands_eV": 1.0}, "ground_state": {"method": "r²SCAN+rVV10", "program": "our DFT code", "energy_above_hull_meV_per_atom": 0, "magnetic_order_without_4f_moments": "none"}, "notes_on_the_results": {"notes": ["The undoped crystal's own electrons and holes change the coefficient by 10 μV/K or more up to 10¹⁸ per cm³ at 900 K, and the second set's often at heavier doping and lower temperature too. Those values hang on the gap, and on giving electrons and holes the same relaxation time. r²SCAN usually makes a gap too narrow. In our DFT code and without spin–orbit coupling, HSE06 gives these bands a gap of 1.40 eV.", "The bands have a gap of 1.00 eV, against a gap of 1.06 eV without spin–orbit coupling. The 4f electrons of Tm are held in the core. That leaves out their moments, which would scatter the carriers, and their levels, which may lie in the gap and trap them.", "Within 0.3 eV of their bottom, the conduction bands have minima at a point near k = (0, 0, 0.06) (2 valleys) and at R (2 valleys, 0.29 eV higher). Here k is in the reciprocal axes of the conventional cell. Valleys with a barrier of under 15 meV between them count as one.", "The undoped values hang on the gap, and the coefficient above all on the assumption that electrons and holes have the same relaxation time. At 600 K they hold only for a perfect crystal, since a real one's defects can outnumber so few carriers. At 300 K the gap is too wide for the sums to give them.", "The highest power factor is sought among the dopings of 10¹⁷ to 10²¹ per cm³ that give the coefficient the carriers' own sign, and leave the Fermi level within 0.5 eV of the gap. At 300, 600 and 900 K it is still rising at one of those limits. At 300 and 600 K its coefficient is under 100 μV/K in size, so the carriers' own conduction of heat would leave a poor thermoelectric."]}, "run_times": {"this_property": ["VASP, r²SCAN single point, 2 runs (8 atoms): 57 s (24 k-points, light settings) and 1.9 min (90 k-points) on 4 vCPUs (AMD EPYC).", "VASP, r²SCAN single point with band energies (8 atoms, 48 k-points, bands at 77 k-points): 6.0 min on 4 vCPUs (AMD EPYC).", "VASP, r²SCAN+SOC single point with band energies, 4 runs (8 atoms, 48 k-points): from 4.7 min (bands at 13 k-points) to 15 min (bands at 87 k-points) on 16 vCPUs (AMD EPYC), summing to 42 min.", "BoltzTraP2, band interpolation and Boltzmann transport (8 atoms, 18 bands, 180 irreducible k-points): 8 s on 4 vCPUs (AMD EPYC).", "BoltzTraP2, band interpolation and search for valleys (8 atoms, 18 bands, 180 irreducible k-points): 6 s on 4 vCPUs (AMD EPYC).", "Together these used 12 vCPU-hours."]}}